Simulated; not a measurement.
{"formula": "Pu2Ru2CP2", "space_group": "C2/m", "property": "orbital make-up of the electronic states", "method": {"name": "r²SCAN, with Löwdin's projections of the states", "program": "our DFT code", "known_error": "In our tests on 61 crystals, our DFT code and VASP agreed within 0.05 eV on a centre and 1 point on a share nine times in ten, but another choice of orbitals often changes a share by 10 to 60% of itself, and typically moves a centre by 0.1 eV, or by 0.3 for an early metal's d and 0.7 for a metal's p."}, "notes": ["Our DFT code projects the states on free atoms' orbitals, made orthogonal by Löwdin's method, and our own script averages over energy, so counts and shares are approximate.", "A shell's centre is the mean energy of the middle 80% of its filled states, over all its element's atoms, and its marks are the means around their 10% and 90% points. Its count includes its share of the bonds, so a formally empty shell has one too.", "Energies are from the Fermi level, and states are counted down to −12 eV, or −17 for Pu 6d, C 2p and P 3p. A shell may have gaps between its marks, so its centre is a mean and needn't be a level. Weight in a distant band can pull a mark far out, and the centre too.", "In reality the 5f states of Pu are much changed by spin–orbit coupling and by correlation, which are left out, so their figures are only a rough guide.", "Densities of states are of both spins, and are converged to about 5%, except beside narrow peaks and in dips. Those at the Fermi level are averaged over about 0.1 eV, so beside a steep edge they take in its tail.", "The rest of the states lies in shells that aren't named, such as most elements' outer s, or in no orbital, as between the atoms. Most metals' empty p shells aren't projected on, so their neighbours' counts and shares take in part of that weight.", "The d shell of Pu is wide enough to take in part of the neighbours' states, so its weight in the filled states and at the Fermi level can be too high.", "The remaining notes are on the crystal's structure and ground state.", "A partly filled 5f shell has several states in r²SCAN, and a calculation can end in one that is up to 0.1 eV per atom above the lowest, with another gap and another ranking of the magnetic orders. In our tests, r²SCAN's volumes for metals with moments on plutonium ran from 6% too small to 10% too large.", "The ground state's moments on plutonium are the spins alone, without the orbital moments that spin–orbit coupling brings. The real moments on plutonium, and their order, may be quite different, and in many such metals they vanish.", "DFT can miss strong correlation in the 5f bands of plutonium, so the real states at the Fermi level may be quite different.", "r²SCAN can give a metal moments that are too large, or that the real one lacks, and can choose the wrong order."], "values": {"filled_shells": {"Pu 6d": {"electrons_per_atom": 2.3, "centre_eV": null, "lower_mark_eV": null, "upper_mark_eV": -0.6}, "Pu 5f": {"electrons_per_atom": 5.4, "centre_eV": -0.98, "lower_mark_eV": -2.0, "upper_mark_eV": -0.3}, "Ru 4d": {"electrons_per_atom": 7.2, "centre_eV": -3.54, "lower_mark_eV": -6.7, "upper_mark_eV": -1.0}, "C 2p": {"electrons_per_atom": 2.9, "centre_eV": -4.42, "lower_mark_eV": -5.9, "upper_mark_eV": -1.8}, "P 3p": {"electrons_per_atom": 3.3, "centre_eV": -4.34, "lower_mark_eV": -6.0, "upper_mark_eV": -1.7}}, "states_at_the_fermi_level_per_eV_per_atom": 0.61, "mean_states_per_eV_per_atom_in_ranges_from_the_fermi_level": {"−1.5 to 0 eV": 1.31, "−0.3 to 0 eV": 0.99, "0 to 0.3 eV": 0.35, "0 to 1.5 eV": 0.76}, "shares_at_the_fermi_level_percent": {"Pu 5f": 60, "Ru 4d": 15, "Pu 6d": 12, "P 3p": 6, "C 2p": 3, "the rest": 4}, "states_at_the_fermi_level_per_eV_per_atom_of_its_element": {"Pu 6d": 0.25, "Pu 5f": 1.27, "Ru 4d": 0.31, "C 2p": 0.12, "P 3p": 0.13}}, "structure": {"cell": {"a": 10.943, "b": 3.939, "c": 6.612, "beta": 123.96}, "sites": [["Pu", "4i", 0.4414, 0, 0.6835], ["Ru", "4i", 0.1954, 0, 0.0831], ["C", "2a", 0, 0, 0], ["P", "4i", 0.1871, 0, 0.7172]], "relaxed_in": "r²SCAN", "starting_structure": "a calculated one from the Alexandria database"}, "ground_state": {"method": "r²SCAN", "program": "our DFT code", "energy_above_hull_meV_per_atom": 0, "magnetic_order": "antiferromagnetic"}, "notes_on_the_results": {"notes": ["Part of Pu 6d lies far down, among the s bands, which pull its lower mark down to −11.1 eV, and can pull its centre too, which comes out at −3.81 eV, so neither is given as a value.", "Within 1.5 eV of the Fermi level the density of states, per eV and atom and averaged over about 0.1 eV, is highest (2.15) at −1.00 eV. It stays above half of that from −1.43 to −0.78 eV. Within 1.5 eV of the Fermi level it is lowest (0.30) at +0.20 eV."]}, "run_times": {"this_property": ["Our DFT code, r²SCAN single point with density of states (14 atoms, 10×10×10 k-mesh, 18×18×18 k-mesh for the density of states, spin-polarised): 5.5 min on 16 vCPUs (AMD EPYC)."]}}